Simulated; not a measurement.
{"film": "amorphous In–Zn oxide (In:Zn = 5:1)", "defect": "none", "method": "Plane-wave PAW DFT in VASP 6.6.1, with the potentials In_d, Ga_d_GW, Zn, O and H, at 450 eV, in a periodic amorphous cell of about 72 metal atoms, made self-consistent at the one k-point (¼, ¼, ¼). Each run begins with a rough one in PBEsol, which in a charged cell gives a BRMIX warning, as it starts from neutral atoms. Every run is a single point at a structure that r²SCAN relaxed in our DFT code, in a cell that a learned potential had quenched. r²SCAN and LAK are meta-GGAs, and HSE06 is a screened hybrid. A quadrupole coupling, as NMR sees it, is C_Q = eQV_zz/h, where V_zz is the largest principal value in size of the electric field gradient at the nucleus, with the atoms at rest and no spin. η is that tensor's asymmetry, from 0 to 1, and near 1 the sign of C_Q means little. Q is 2.85783 for ²H, −25.58 for ¹⁷O, 772 for ¹¹⁵In, 107 for ⁷¹Ga and 122 for ⁶⁷Zn, in mb (Pyykkö, Mol. Phys. 116, 1328, 2018), the last good to 8%. The cores are frozen, so their polarisation is left out. Semicore r²SCAN frees the s and p shells under the metals' d shells, with their _sv_GW potentials at 520 eV. In, Ga and Zn count as bonded to O within 2.65, 2.35 and 2.5 Å, and to H within 2.45, 2.2 and 2.25, and H to O within 1.3.", "film's_making": "The film is modelled by 7 cubic, periodic and stoichiometric cells of 174 atoms, with no surface and no hydrogen of their own. A learned potential cooled each from a melt, at 30 K/ps from 1,900 to 700 K, at no pressure. Most compositions were cooled more slowly, but those like this one then tend to crystallise. 1 more of this film's cells was dropped for beginning to crystallise. r²SCAN relaxed the cells to zero pressure, though a cube keeps a shear stress of about 1 GPa, and aged them: it put a vacancy (neutral, and +2) or a proton at each O, or a hydride beside each metal atom, relaxed, undid that and relaxed again, and kept any form that was over 0.04 eV lower with no O–O or metal–metal bond. A wider search can still find lower ones. A sputtered or ALD film isn't made so, and its structure may differ.", "known_errors": "Against PySCF's r²SCAN with all electrons in 11 small molecules, the gradients at In, Ga and Zn were on average 10 to 12% too small with the usual potentials, and 2 to 4% with semicore ones, which free the next s and p shells. With either they were about 4% too small at O, and 3% too large at H. In four cells of amorphous InGaZnO₄, semicore potentials raised In's by 10%, Ga's by 9% and Zn's by 4%. No value here is corrected for that. In five defects' cells with the usual potentials, a cutoff of 600 eV or four k-points moved an element's in r²SCAN by under 1% on average. No larger cell was tried, and no second code has repeated a film.", "lab_check": "Against seven measured couplings of Zn, Ga and O in crystalline oxides and hydroxides, r²SCAN's median miss was 20%, which misses our bar of 15%, LAK's 20% and HSE06's 18%. r²SCAN's were 20 to 26% too small at three Ga, 43% at the one Zn, and up to 17% too large at three O. With semicore potentials, which we tried afterwards, its median miss was 18%. We found none at In or H, or in a film.", "series": "Quadrupole couplings: perfect cells of amorphous In–Zn oxide (In:Zn = 5:1)", "cell": {"name": "cell 2", "atoms": "In60 Zn12 O102", "side_Å": 13.31, "film's_density_g/cm³": 6.63}, "¹¹⁵In": {"columns": "the atom (and its neighbours), its shortest and longest bonds in Å, C_Q in MHz in r²SCAN, LAK, HSE06 and semicore r²SCAN, and η in r²SCAN", "rows": ["0 (5 O) 2.04 2.32 161 160 171 187 0.43", "1 (5 O) 2.07 2.26 -191 -188 -203 -213 0.44", "2 (6 O) 2.08 2.32 -211 -209 -221 -220 0.78", "3 (6 O) 2.03 2.46 -344 -343 -360 -344 0.19", "4 (5 O) 2.07 2.28 88 87 93 107 0.56", "5 (5 O) 2.07 2.30 -218 -216 -232 -237 0.61", "6 (6 O) 2.13 2.20 -99 -99 -106 -84 0.28", "7 (5 O) 2.05 2.19 -193 -190 -205 -206 0.60", "8 (6 O) 2.08 2.31 -286 -284 -302 -305 0.23", "9 (6 O) 2.12 2.39 222 221 233 242 0.38", "10 (5 O) 2.03 2.29 289 287 303 304 0.26", "11 (6 O) 2.12 2.28 193 191 204 203 0.81", "12 (6 O) 2.09 2.27 -152 -151 -159 -161 0.65", "13 (5 O) 2.05 2.18 191 189 203 218 0.83", "14 (5 O) 2.08 2.24 287 283 302 320 0.52", "15 (6 O) 2.07 2.33 -185 -182 -195 -202 0.61", "16 (5 O) 2.00 2.24 -216 -214 -228 -223 0.49", "17 (5 O) 2.08 2.24 242 239 257 262 0.46", "18 (5 O) 2.09 2.26 203 200 216 231 0.34", "19 (5 O) 2.09 2.19 239 236 250 264 0.68", "20 (6 O) 2.13 2.34 -98 -98 -101 -109 0.70", "21 (5 O) 2.06 2.22 123 121 131 144 0.68", "22 (5 O) 1.99 2.23 -136 -134 -147 -128 0.22", "23 (6 O) 2.09 2.37 -227 -225 -240 -237 0.03", "24 (6 O) 2.13 2.39 226 221 238 264 0.56", "25 (6 O) 2.07 2.34 244 243 255 256 0.52", "26 (5 O) 2.11 2.17 -166 -164 -176 -185 0.82", "27 (5 O) 2.08 2.19 241 238 254 265 0.90", "28 (6 O) 2.07 2.37 -165 -162 -173 -171 0.83", "29 (6 O) 2.15 2.27 142 141 148 169 0.45", "30 (5 O) 2.07 2.23 144 142 152 155 0.35", "31 (5 O) 2.05 2.26 -157 -155 -169 -169 0.16", "32 (6 O) 2.14 2.31 -178 -176 -189 200 0.97", "33 (5 O) 2.06 2.43 -274 -271 -291 297 0.93", "34 (5 O) 2.06 2.31 202 200 213 232 0.60", "35 (4 O) 2.07 2.13 134 132 141 133 0.15", "36 (6 O) 2.11 2.29 -144 -142 -151 -143 0.79", "37 (5 O) 2.05 2.23 206 205 216 240 0.22", "38 (6 O) 2.04 2.40 -286 -287 -304 -313 0.05", "39 (5 O) 2.07 2.24 380 375 398 418 0.23", "40 (6 O) 2.17 2.29 -138 -136 -146 -169 0.78", "41 (6 O) 2.06 2.33 220 219 232 239 0.89", "42 (6 O) 2.12 2.31 -95 -94 -100 -98 0.58", "43 (6 O) 2.14 2.32 -124 -121 -130 -139 0.42", "44 (5 O) 2.10 2.20 229 226 245 267 0.49", "45 (6 O) 2.07 2.27 -209 -206 -220 -214 0.72", "46 (5 O) 2.06 2.34 -220 -220 -234 -236 0.96", "47 (5 O) 2.05 2.23 179 177 187 194 0.74", "48 (5 O) 2.04 2.35 268 265 282 288 0.26", "49 (5 O) 2.07 2.27 -113 -111 -118 -120 0.41", "50 (6 O) 2.07 2.50 231 227 244 255 0.93", "51 (6 O) 2.07 2.58 290 289 305 318 0.61", "52 (5 O) 2.07 2.27 278 274 291 302 0.06", "53 (6 O) 2.15 2.25 123 121 131 132 0.18", "54 (6 O) 2.14 2.39 -117 -116 -124 -136 0.95", "55 (6 O) 2.11 2.50 -275 -272 -291 298 0.93", "56 (5 O) 2.10 2.29 -148 -146 -156 -169 0.69", "57 (5 O) 2.06 2.16 -58 -57 -63 -60 0.20", "58 (6 O) 2.16 2.35 142 142 150 158 0.68", "59 (5 O) 2.02 2.29 -414 -413 -439 -441 0.70"], "mean_size_of_C_Q_MHz": {"all": {"r²SCAN": 199, "LAK": 197, "HSE06": 210, "semicore r²SCAN": 217}, "the 31 with 5 O": {"r²SCAN": 208, "LAK": 206, "HSE06": 220, "semicore r²SCAN": 228}, "the 28 with 6 O": {"r²SCAN": 192, "LAK": 190, "HSE06": 202, "semicore r²SCAN": 206}}}, "⁶⁷Zn": {"columns": "the atom (and its neighbours), its shortest and longest bonds in Å, C_Q in MHz in r²SCAN, LAK, HSE06 and semicore r²SCAN, and η in r²SCAN", "rows": ["60 (4 O) 1.92 1.97 -16.8 -17.0 -17.5 -17.0 0.20", "61 (4 O) 1.87 2.08 -23.6 23.9 -24.8 -24.8 1.00", "62 (5 O) 2.04 2.46 19.1 19.7 19.6 20.8 0.67", "63 (5 O) 1.98 2.17 -9.8 -10.1 -10.2 -9.9 0.73", "64 (4 O) 1.86 2.05 28.7 29.0 29.4 29.5 0.74", "65 (4 O) 1.88 2.14 -23.0 -23.2 -24.1 -23.8 0.95", "66 (4 O) 1.93 2.10 10.1 10.2 10.5 10.6 0.96", "67 (5 O) 1.99 2.25 21.4 22.0 21.6 22.2 0.79", "68 (5 O) 2.03 2.16 22.3 22.8 22.2 23.7 0.43", "69 (4 O) 1.89 2.01 -14.5 -14.8 -15.3 -14.8 0.80", "70 (4 O) 1.93 2.07 19.1 19.3 19.6 20.8 0.92", "71 (4 O) 1.92 2.00 -20.9 -21.1 -22.0 -21.9 0.26"], "mean_size_of_C_Q_MHz": {"all": {"r²SCAN": 19.1, "LAK": 19.4, "HSE06": 19.7, "semicore r²SCAN": 20.0}, "the 8 with 4 O": {"r²SCAN": 19.6, "LAK": 19.8, "HSE06": 20.4, "semicore r²SCAN": 20.4}, "the 4 with 5 O": {"r²SCAN": 18.2, "LAK": 18.6, "HSE06": 18.4, "semicore r²SCAN": 19.1}}}, "¹⁷O": {"columns": "the atom (and its neighbours), its shortest and longest bonds in Å, C_Q in MHz in r²SCAN, LAK, HSE06 and semicore r²SCAN, and η in r²SCAN", "rows": ["72 (In2Zn2) 1.95 2.16 -3.53 -3.37 -3.72 -3.52 0.70", "73 (In2Zn2) 2.00 2.17 -1.84 -1.72 -2.04 -1.83 0.40", "74 (In3Zn) 1.91 2.23 -1.28 -1.18 -1.33 -1.27 0.35", "75 (In3Zn) 2.05 2.19 -1.62 -1.67 -1.61 -1.62 0.84", "76 (In2Zn) 1.93 2.09 4.78 4.20 5.13 4.75 0.81", "77 (In3Zn) 2.03 2.23 -1.17 -1.04 -1.29 -1.17 0.58", "78 (In3Zn) 1.99 2.23 2.45 2.37 2.48 2.43 0.40", "79 (In3Zn) 1.99 2.28 -2.30 -2.08 -2.46 -2.27 0.35", "80 (In4) 2.07 2.33 3.09 2.79 3.36 3.10 0.74", "81 (In3) 2.09 2.16 -1.87 -1.73 -2.00 -1.86 0.84", "82 (In3) 1.99 2.11 4.72 4.29 5.00 4.71 0.79", "83 (In3Zn) 2.03 2.18 -1.43 -1.36 -1.51 -1.43 0.44", "84 (In4) 2.15 2.26 -1.76 -1.67 -1.84 -1.75 0.92", "85 (In3Zn) 1.99 2.27 2.21 2.17 2.25 2.19 0.14", "86 (In3Zn) 2.09 2.28 -1.82 1.69 -1.99 -1.83 0.97", "87 (In4) 2.09 2.40 2.71 -2.51 2.88 2.68 0.98", "88 (InZn2) 1.86 2.04 4.97 4.62 5.19 4.96 0.87", "89 (In3) 2.08 2.19 4.15 3.82 4.42 4.15 0.70", "90 (In3) 2.07 2.09 4.54 4.13 4.79 4.52 0.36", "91 (In3Zn) 2.07 2.28 3.43 3.26 3.59 3.41 0.69", "92 (In4) 2.13 2.29 -1.43 -1.32 1.58 1.44 1.00", "93 (In4) 2.09 2.39 -1.05 -0.89 -1.19 -1.03 0.31", "94 (In4) 2.06 2.24 2.17 2.05 2.27 2.14 0.46", "95 (In3Zn) 2.05 2.28 3.16 2.91 3.36 3.15 0.69", "96 (In3Zn) 2.10 2.21 -1.12 -1.04 -1.17 -1.11 0.62", "97 (In4) 2.16 2.29 1.46 -1.31 1.59 1.47 0.92", "98 (In3Zn) 2.14 2.22 1.83 1.75 1.97 1.83 0.43", "99 (In3) 2.06 2.18 4.94 4.61 5.17 4.92 0.28", "100 (In2Zn2) 1.98 2.30 -2.41 -2.26 -2.61 -2.43 0.81", "101 (In4) 2.18 2.50 4.40 4.13 4.68 4.41 0.62", "102 (InZn2) 1.87 2.07 5.03 4.54 5.26 5.03 0.06", "103 (In4Zn) 2.03 2.58 -0.76 -0.68 -0.88 -0.77 0.64", "104 (In3Zn) 1.92 2.50 -1.60 -1.45 -1.67 -1.60 0.76", "105 (In3Zn) 2.08 2.27 -2.04 -1.88 -2.18 -2.03 0.47", "106 (In3Zn) 1.92 2.23 -1.71 -1.60 -1.70 -1.68 0.39", "107 (In3) 2.02 2.13 4.36 4.07 4.61 4.35 0.46", "108 (In4) 2.19 2.25 -1.40 1.32 -1.51 -1.40 0.97", "109 (In4) 2.11 2.32 -1.65 1.60 -1.66 -1.64 0.93", "110 (In3Zn) 2.12 2.29 -3.77 -3.53 -4.03 -3.76 0.93", "111 (In3Zn) 2.03 2.21 -1.68 -1.65 -1.76 -1.68 0.61", "112 (In3) 2.05 2.14 5.13 4.62 5.47 5.13 0.26", "113 (In3) 2.07 2.14 4.20 3.80 4.50 4.19 0.72", "114 (In3) 2.03 2.07 5.38 4.97 5.68 5.37 0.43", "115 (In3Zn) 2.13 2.19 3.11 2.91 3.30 3.11 0.55", "116 (In3Zn) 2.08 2.20 5.14 4.82 5.42 5.14 0.44", "117 (In3) 2.10 2.17 6.03 5.58 6.35 6.02 0.08", "118 (In3Zn) 2.15 2.39 1.69 1.62 1.72 1.69 0.86", "119 (In3) 2.07 2.16 6.07 5.58 6.39 6.05 0.32", "120 (In3Zn) 1.92 2.31 -2.41 -2.21 -2.58 -2.38 0.82", "121 (In4) 2.09 2.21 2.31 2.20 2.41 2.29 0.29", "122 (In3) 2.06 2.27 5.38 4.87 5.74 5.40 0.41", "123 (In3Zn) 2.07 2.19 -3.63 -3.43 -3.84 -3.60 0.66", "124 (InZn3) 1.98 2.22 -3.05 -2.95 -3.12 -3.03 0.39", "125 (In2Zn) 1.95 2.13 -3.68 -3.37 -3.99 -3.68 0.83", "126 (In3) 2.07 2.15 1.97 1.78 2.06 1.96 0.52", "127 (In4) 2.15 2.34 3.28 3.06 3.49 3.27 0.35", "128 (In4) 2.13 2.24 2.03 1.89 2.16 2.03 0.86", "129 (InZn2) 1.93 2.07 3.48 3.20 3.58 3.46 0.80", "130 (In3) 2.00 2.09 4.41 4.03 4.69 4.40 0.19", "131 (In3Zn) 2.01 2.34 1.98 1.95 2.08 1.97 0.32", "132 (In3) 2.03 2.14 5.23 4.85 5.53 5.22 0.32", "133 (In3) 2.04 2.10 4.73 -4.29 5.06 4.72 0.97", "134 (In4) 2.11 2.26 -2.32 -2.16 -2.45 -2.30 0.95", "135 (In3Zn) 2.13 2.16 2.46 2.23 2.67 2.46 0.72", "136 (In4) 2.07 2.28 3.86 3.58 4.11 3.86 0.48", "137 (In4) 2.09 2.40 4.72 4.44 4.95 4.70 0.17", "138 (In2Zn) 1.89 2.08 -5.01 -4.61 -5.34 -4.99 0.64", "139 (In2Zn2) 1.95 2.19 2.27 2.04 2.42 2.26 0.22", "140 (In4) 2.11 2.29 3.12 2.94 3.23 3.10 0.74", "141 (In3Zn) 2.08 2.35 2.23 2.13 2.40 2.25 0.99", "142 (In3) 2.06 2.18 3.79 3.38 4.12 3.80 0.22", "143 (In3) 2.08 2.11 4.61 4.10 4.94 4.60 0.62", "144 (In3Zn) 2.08 2.26 2.05 1.98 -2.11 2.01 0.92", "145 (In3Zn) 2.01 2.27 5.21 4.87 5.44 5.20 0.18", "146 (In4) 2.14 2.28 -2.82 -2.74 -2.91 -2.81 0.41", "147 (In4) 2.16 2.32 -1.56 -1.47 -1.66 -1.55 0.51", "148 (In4) 2.05 2.40 -2.43 -2.12 -2.64 -2.41 0.74", "149 (In4) 2.08 2.34 2.60 2.34 2.86 2.60 0.38", "150 (In4) 2.08 2.27 2.41 2.32 2.52 2.39 0.24", "151 (In3Zn) 1.97 2.29 1.98 1.85 2.02 1.96 0.52", "152 (In4) 2.17 2.29 2.71 2.56 2.84 2.70 0.30", "153 (In3Zn) 2.11 2.26 -1.47 -1.31 -1.63 -1.46 0.46", "154 (In4) 2.09 2.19 1.65 1.56 1.70 1.63 0.54", "155 (In3) 2.08 2.13 4.24 3.93 4.48 4.22 0.08", "156 (In4) 2.10 2.46 -1.86 -1.73 -1.99 -1.85 0.50", "157 (In4) 2.17 2.31 1.75 1.69 1.82 1.73 0.99", "158 (In4) 2.10 2.26 2.05 1.81 2.20 2.05 0.96", "159 (In3) 2.05 2.17 5.25 4.81 5.52 5.25 0.67", "160 (In4) 2.16 2.32 -3.01 -2.80 -3.19 -2.99 0.37", "161 (In3) 2.05 2.11 5.41 4.98 5.71 5.40 0.17", "162 (In4) 2.06 2.36 -2.41 -2.20 -2.57 -2.38 0.63", "163 (In4) 2.10 2.37 2.83 2.74 2.92 2.81 0.34", "164 (In3) 2.05 2.18 4.24 3.96 4.45 4.22 0.06", "165 (In4) 2.11 2.25 1.46 1.27 1.64 1.47 0.58", "166 (In3Zn) 2.10 2.46 2.42 2.22 2.63 2.41 0.36", "167 (In2Zn) 2.04 2.08 2.71 2.51 2.87 2.70 0.62", "168 (In3) 2.07 2.22 4.18 3.84 4.41 4.16 0.20", "169 (In4) 2.09 2.28 -2.99 -2.87 -3.11 -2.96 0.94", "170 (In4) 2.12 2.27 -2.18 -1.94 -2.32 -2.15 0.52", "171 (In4) 2.08 2.43 2.25 2.10 2.40 2.24 0.79", "172 (In4) 2.12 2.35 2.52 2.28 2.71 2.53 0.40", "173 (In4) 2.17 2.31 -2.48 -2.39 -2.55 -2.47 0.33"], "mean_size_of_C_Q_MHz": {"all": {"r²SCAN": 2.99, "LAK": 2.77, "HSE06": 3.17, "semicore r²SCAN": 2.98}, "the 30 with 3 metals": {"r²SCAN": 4.48, "LAK": 4.1, "HSE06": 4.75, "semicore r²SCAN": 4.47}, "the 71 with 4 metals": {"r²SCAN": 2.4, "LAK": 2.24, "HSE06": 2.54, "semicore r²SCAN": 2.39}}}, "run_times": ["r²SCAN ground state, with core levels and field gradients, in VASP (174 atoms): 627 s on 16 vCPUs (AMD EPYC).", "LAK ground state, with core levels and field gradients, in VASP (174 atoms): 980 s on 16 vCPUs (AMD EPYC).", "HSE06 ground state, with core levels and field gradients, in VASP (174 atoms): 2,585 s on 16 vCPUs (AMD EPYC).", "semicore r²SCAN ground state, with core levels and field gradients, in VASP (174 atoms): 1,871 s on 16 vCPUs (AMD EPYC)."]}